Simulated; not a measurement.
{"formula": "BeSe", "space_group": "P4/nmm", "property": "Bader charges", "method": {"name": "r²SCAN+rVV10, with Bader's analysis of the density", "program": "our DFT code", "known_error": "In our tests on over 100 crystals, our DFT code's and VASP's mean charges of an element differed by 0.01 e in the median, and by about 0.3 e at most, in perchlorates, where our DFT code's match a calculation with all the electrons."}, "notes": ["A Bader charge is not an oxidation state: in a salt it's usually smaller, and in an alloy it also counts how the atoms share the space.", "Our own script averages the atoms' charges, and gives any maximum of the density on a bond between two like atoms of a non-metal or metalloid to those atoms.", "The remaining notes are on the crystal's structure and ground state.", "The gap in r²SCAN+rVV10 is typically 20 to 30% too narrow, by our tests."], "structure": {"origin_choice": 2, "cell": {"a": 3.632, "c": 5.658}, "sites": [["Be", "2a", 0.75, 0.25, 0], ["Se", "2c", 0.25, 0.25, 0.2362]], "relaxed_in": "r²SCAN+rVV10", "starting_structure": "a calculated one from the Alexandria database"}, "values": {"mean_charges_e": {"Be": 1.64, "Se": -1.64}, "mean_basin_volumes_Å3": {"Be": 2.2, "Se": 35.1}}, "ground_state": {"method": "r²SCAN+rVV10", "program": "our DFT code", "energy_above_hull_meV_per_atom": 149, "magnetic_order": "none"}, "notes_on_the_results": {"notes": ["The remaining notes are on the crystal's structure and ground state.", "The crystal lies 149 meV per atom above another structure of this formula, one from the Materials Project in space group F-43m."]}, "run_times": {"this_property": ["Our DFT code, r²SCAN+rVV10 single point with Bader charges (4 atoms, 500 k-points): 7 s on 4 vCPUs (AMD EPYC)."]}}